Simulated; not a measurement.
{"formula": "Pb2MnTeO6", "space_group": "Fm-3m", "property": "refractive index and optical absorption", "method": {"name": "r²SCAN+U by independent particles, moved to HSE06's gap, without excitons, local fields, phonons or spin–orbit coupling", "program": "dft", "known_error": "We have no test on magnets, and in our tests on 54 other crystals with direct gaps over 1.2 eV, it missed the refractive index measured below the gap by 3% on average."}, "notes": ["Spin–orbit coupling, which is left out, narrows the band gap by an estimated 0.21 eV, and may move the onsets by as much.", "The onsets share the error of HSE06's gap. In our tests on 44 magnetic insulators of 3d metals, HSE06 missed the measured gap, mostly an edge of absorption, by 0.7 eV on average, and was usually too wide.", "The remaining notes are on the crystal's structure and ground state.", "In our tests on oxides, the gap in r²SCAN with a U missed measured ones by 0.5 eV on average, and was about as often too wide as too narrow.", "With spin–orbit coupling a gap in r²SCAN+U is usually too narrow, so it needn't be nearer the real one than the gap without.", "r²SCAN+U can choose the wrong magnetic order, or give one to a crystal that really has none."], "caution": "Some of these results are doubtful; see the notes after them.", "values": {"refractive_index_at_long_wavelengths": 2.31, "electronic_permittivity": 5.36, "refractive_index_at_589_nm": 2.41, "abbe_number": null, "onset_of_direct_absorption_at_1_per_μm_eV": 3.42, "onset_above_band_gap_eV": 1.0, "onset_of_direct_absorption_at_10_per_μm_eV": 4.1, "direct_absorption_at_589_nm_per_μm": 0, "efficiency_of_an_ideal_solar_cell_0.5_μm_thick_by_direct_absorption_percent": 3.1}, "structure": {"cell": {"a": 8.099}, "sites": [["Pb", "8c", 0.25, 0.25, 0.25], ["Mn", "4a", 0, 0, 0], ["Te", "4b", 0.5, 0.5, 0.5], ["O", "24e", 0.262, 0, 0]], "relaxed_in": "r²SCAN+U (U = 1.7 eV on Mn)", "starting_structure": "a calculated one from the Open Quantum Materials Database"}, "ground_state": {"method": "r²SCAN+U", "program": "dft", "energy_above_hull_meV_per_atom": 27, "magnetic_order": "antiferromagnetic"}, "notes_on_the_results": {"notes": ["Every transition is moved up by 0.78 eV, which makes the least direct gap 2.42 eV, as in HSE06. That is also its band gap.", "The transition across r²SCAN+U's least direct gap is forbidden or nearly so: its Kane energy 2|p|²/m is under 0.01 eV. The first transition at that point whose mean Kane energy is 1 eV or more lies 1.91 eV higher.", "Direct absorption that is under 1 per μm, but can still matter in a thick piece, begins at the least direct gap of 2.42 eV.", "Some polarisation reaches 1 per μm at 3.28 eV, and at 3.60 eV all of them do, a spread of 0.32 eV.", "Up to 9 eV, the mean ε₂, smoothed, has peaks of 3.3 at 4.4 eV, 4.2 at 5.1 eV, 9.4 at 6.2 eV and 7.4 at 8.2 eV.", "The mean index rises by 0.0777 from 656 to 486 nm, for an Abbe number of 18.1, which doesn't count, since the crystal absorbs at or near those wavelengths.", "Sunlight (AM1.5G) offers 7.3 mA/cm² above the band gap of 2.42 eV, of which a film 500 nm thick on a mirror, with no reflection at its front, absorbs 1.6. With only the radiative loss of a perfect absorber with that gap, a film's efficiency would be 3.1%.", "In a magnet one shift for all transitions is crude, and those within an ion's own shell, which colour many such crystals, are missing. Its magnetic order, with its orbitals, has less symmetry than the given structure, and so adds to any difference between polarisations. Domains, or warmth, would average that part out. If p, d or f levels of Pb and Te form a band edge, spin–orbit coupling mixes them, which can brighten a weak or forbidden transition, though not one that parity forbids, and can shrink the spread between polarisations.", "The order of its spins splits polarisations that the given structure makes alike, so the spread of the onsets is unsure, and the birefringence may owe something to that order."]}, "run_times": {"this_property": ["HSE06 single point with band energies (20 atoms, 32 k-points, bands at 1 k-point, spin-polarised): 33 s on 16 vCPUs (AMD EPYC).", "r²SCAN+U single point with independent-particle optics, 2 runs (20 atoms, 150 k-points, spin-polarised): 27 s (1 k-point for the optics, 39 empty bands) and 8.6 min (69 empty bands) on 16 vCPUs (AMD EPYC).", "Together these used 2.6 vCPU-hours."]}}